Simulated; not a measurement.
{"formula": "Pd6Zn5", "space_group": "Immm", "property": "optical response and colour of a metal", "method": {"name": "r²SCAN", "program": "dft", "known_error": "In our tests on 21 metals, its reflectance near 633 nm missed the measured one by 4 percentage points in the median, but by 19 to 28 in copper, TiN and AuAl₂, and in an earlier test by 38 in VN."}, "notes": ["The spectrum is that of independent particles, without local fields or spin–orbit coupling. The free electrons' damping isn't calculated, but taken as 0.1 eV. The transitions between bands are smeared by 0.1 eV, and their lifetimes, which would smooth peaks and dips, are left out.", "A reflectance is a flat surface's at normal incidence, and the colour is that of its mirror reflection in daylight. They and ε are means over polarisations. The film is free-standing and has that mean ε, and the sunlight is AM1.5G. The sphere is far smaller than the wavelength, and a value for a range is a mean over photon energy.", "The lowest plasmon is taken as the first energy at which ε₁ rises through zero with an ε₂ under 2, or under 5 if that zero is sharp."], "values": {"unscreened_plasma_energy_of_free_electrons_eV": 5.34, "least_unscreened_plasma_energy_over_polarisations_eV": 5.12, "polarisation_of_plasmon_and_onset": "none, as they are those of the mean ε", "lowest_plasmon_eV": null, "interband_onset_eV": null, "reflectance_percent": {"450 nm": 54, "550 nm": 55, "633 nm": 59, "650 nm": 60}, "permittivity_at_633_nm": {"ε1": -6.5, "ε2": 16}, "interband_ε2": {"0.5 eV": 62, "0.75 eV": 44, "1 eV": 31, "1.25 eV": 24, "1.5 eV": 19, "2 eV": 15, "3 eV": 10, "5 eV": 5.0}, "plasmonic_quality_−ε1/ε2_at_633_nm": 0.42, "colour_CIELAB": {"L*": 79, "a*": 3, "b*": 2, "C*": 4}, "sunlight_absorbed_by_an_opaque_piece_percent": 36, "daylight_through_a_10_nm_film_percent": 30, "width_of_hyperbolic_range_eV": 0.0, "absorption_of_a_small_sphere_in_water_um2_per_um3": {"400 to 700 nm": 21, "700 to 1350 nm": 5.4}, "mean_interband_ε2_from_800_to_2500_nm": 34}, "structure": {"cell": {"a": 4.234, "b": 5.978, "c": 12.643}, "sites": [["Pd", "4g", 0, 0.2575, 0], ["Pd", "8l", 0, 0.2454, 0.3358], ["Zn", "2b", 0, 0.5, 0.5], ["Zn", "4i", 0, 0, 0.165], ["Zn", "4j", 0.5, 0, 0.3326]], "relaxed_in": "r²SCAN", "starting_structure": "a calculated one from the Alexandria database"}, "ground_state": {"method": "r²SCAN", "program": "dft", "energy_above_hull_meV_per_atom": 46, "magnetic_order": "none"}, "notes_on_the_results": {"notes": ["The free electrons' plasma energy is 5.34 eV (5.4 along a, 5.1 along b and 5.5 along c). The mean ε₁ first rises through zero at 4.89 eV, but with an ε₂ of 4.9 that is too damped to count as a plasmon. With such a loss a zero counts only if its width is under a fifth of its energy, and this one's width is 4.14 eV. The mean ε has no plasmon up to 24 eV.", "The mean ε₂ of the transitions between bands is already over 1 at 0.3 eV, the lowest energy that is looked at, so no onset is given.", "The absorption of a small sphere of it in water has no strong, clear peak between 0.5 and 5 eV, but rises to 68 μm² per μm³ by 5 eV. The sphere's plasmon needs ε₁ near −3.5 and a small ε₂.", "From 5.53 eV to 5.76 eV, ε₁ is negative for one polarisation and positive for another, and that is the widest of several such stretches. But to count as hyperbolic it has to be larger in size than ε₂ in both, and no such range is 0.05 eV wide. Within that stretch it comes nearest at 5.64 eV, where ε is −0.19 + 5.3i along a, −0.24 + 5.1i along b and 0.25 + 5.2i along c."]}, "run_times": {"this_property": ["r²SCAN single point with independent-particle optics (11 atoms, 432 k-points, 165 bands, k·p interpolation between the k-points): 3.4 min on 4 vCPUs (AMD EPYC)."]}}